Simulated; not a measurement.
{"formula": "C14H8Cl2O2", "space_group": "P2/c", "property": "orbital make-up of the electronic states", "method": {"name": "r²SCAN+rVV10, with Löwdin's projections of the states", "program": "our DFT code", "known_error": "In our tests on 61 crystals, our DFT code and VASP agreed within 0.05 eV on a centre and 1 point on a share nine times in ten, but another choice of orbitals often changes a share by 10 to 60% of itself, and typically moves a centre by 0.1 eV, or by 0.3 for an early metal's d and 0.7 for a metal's p."}, "notes": ["Our DFT code projects the states on free atoms' orbitals, made orthogonal by Löwdin's method, and our own script averages over energy, so counts and shares are approximate.", "A shell's centre is the mean energy of the middle 80% of its filled states, over all its element's atoms, and its marks are the means around their 10% and 90% points. Its count includes its share of the bonds, so a formally empty shell has one too.", "What a shell has below the lowest energy that is counted, as in the 2s bands of N, O and F, is left out, so its count can be short.", "Energies are from the valence-band top, and states are counted down to −12 eV. A shell may have gaps between its marks, so its centre is a mean and needn't be a level. Weight in a distant band can pull a mark far out, and the centre too.", "The shares of the highest filled and the lowest empty state are means over any states that are degenerate with them. Those within 0.3 eV can differ, since a flatter band nearby can outweigh that state.", "The rest of the states lies in shells that aren't named, such as most elements' outer s, or in no orbital, as between the atoms.", "The remaining notes are on the crystal's structure and ground state.", "In a crystal of molecules, the gap in r²SCAN+rVV10 was typically 35 to 45% narrower than by G₀W₀ in our tests."], "values": {"filled_shells": {"C 2p": {"electrons_per_atom": 2.7, "centre_eV": -4.98, "lower_mark_eV": -9.8, "upper_mark_eV": -1.0}, "H 1s": {"electrons_per_atom": 0.7, "centre_eV": -5.85, "lower_mark_eV": -10.0, "upper_mark_eV": -3.3}, "O 2p": {"electrons_per_atom": 4.6, "centre_eV": -3.68, "lower_mark_eV": -6.8, "upper_mark_eV": -0.2}, "Cl 3p": {"electrons_per_atom": 5.1, "centre_eV": -3.3, "lower_mark_eV": -6.7, "upper_mark_eV": -1.5}}, "shares_within_0.3_eV_of_the_valence_band_top_percent": {"O 2p": 67, "C 2p": 26, "H 1s": 1, "Cl 3p": 1, "the rest": 5}, "shares_within_0.3_eV_of_the_conduction_band_bottom_percent": {"C 2p": 65, "O 2p": 29, "Cl 3p": 2, "the rest": 3}, "shares_of_the_highest_filled_state_percent": {"O 2p": 68, "C 2p": 26, "Cl 3p": 1, "H 1s": 1, "the rest": 5}, "shares_of_the_lowest_empty_state_percent": {"C 2p": 68, "O 2p": 27, "Cl 3p": 2, "the rest": 3}}, "structure": {"cell": {"a": 5.894, "b": 3.744, "c": 25.95, "beta": 101.97}, "sites": [["C", "4g", 0.0141, 0.1114, 0.4164], ["C", "4g", 0.0233, 0.0536, 0.1778], ["C", "4g", 0.0745, 0.0769, 0.7781], ["C", "4g", 0.1038, -0.0046, 0.8737], ["C", "4g", 0.2052, 0.2676, 0.0929], ["C", "4g", 0.2405, 0.2191, 0.1858], ["C", "4g", 0.333, 0.3255, 0.1434], ["H", "4g", 0.1103, 0.0725, 0.4563], ["H", "4g", 0.2728, 0.1214, 0.8799], ["H", "4g", 0.3377, 0.2674, 0.2253], ["H", "4g", 0.5006, 0.455, 0.15], ["O", "4g", 0.2621, 0.2282, 0.784], ["Cl", "4g", 0.3217, 0.3991, 0.0397]], "relaxed_in": "r²SCAN+rVV10", "starting_structure": "a measured one from the Crystallography Open Database"}, "ground_state": {"method": "r²SCAN+rVV10", "program": "our DFT code", "energy_above_hull_meV_per_atom": 269, "magnetic_order": "none"}, "notes_on_the_results": {"notes": ["The remaining notes are on the crystal's structure and ground state.", "Its volume ends 5% smaller than in the measured structure from which it began. The calculation leaves out thermal and zero-point expansion."]}, "run_times": {"this_property": ["Our DFT code, r²SCAN+rVV10 single point with density of states (52 atoms, 105 k-points, 450-point k-mesh for the density of states): 93 s on 16 vCPUs (AMD EPYC)."]}}